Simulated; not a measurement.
{"formula": "Zn2SnO4", "space_group": "P4_122", "property": "a dopant's or impurity's charge states, levels and formation energy", "of": {"defect": "Si on Zn's site", "site": ["Zn", "4c", 0.2538, 0.2538, 0.375]}, "series": ["Guests on Zn's site in Zn2SnO4 (P4_122)", "Si on Zn's site in different crystals"], "results": {"r²SCAN": {"method": {"name": "r²SCAN supercell at one k-point, searched from several starting structures in PBEsol, corrected for its size, and set against HSE06's band edges, with the energies of the states that are stable or nearly so from a larger supercell of 280 atoms", "program": "VASP 6.6.1 for the supercells and the alignment of the band edges, and our DFT code for the host's permittivities, gap in HSE06 and competing phases, with our own scripts for the search, the relaxations and the size correction", "known_error": "As it's run here, against 16 measured levels of s and p elements on a site (12 in Si or Ge), this method was 0.09 eV off on average, or 7% of the gap (34% at worst), where guessing mid-gap is 31% off. That passed our mark. It gave no value for 2 more. The tests of the method as it's run here weren't blind: the calculation, and our rules for which values count, were refined after results on those cases had been seen, though nothing was fitted to them. Formation energies were checked only for 8 interstitial 3d metals in Si, and were 0.43 eV (16%) from measured ones on average, and mostly too low.", "formation_energies": "They are VASP's, all lowered by 0.07 eV, which is our DFT code's difference from it on single points at a charge of +2, each with its own elements. That is because VASP's PAW files here are lighter."}, "values": {"host_band_gap_in_HSE06_eV": 3.27, "stable_charges": [2, 1, 0], "further_charges_may_be_stable": true, "transition_levels": [{"charges": "+2/+1", "rests_on": "a hydrogen-like model with r²SCAN's band mass", "above_valence_band_eV": 3.16, "below_conduction_band_eV": 0.11, "kind": "shallow donor"}, {"charges": "+1/0", "rests_on": "a hydrogen-like model with r²SCAN's band mass", "above_valence_band_eV": 3.24, "below_conduction_band_eV": 0.03, "kind": "shallow donor"}], "formation_energy_with_fermi_level_at_valence_band_top_eV": {"+2": -4.29, "+1": -1.12, "0": 2.12}, "formation_energy_with_fermi_level_in_mid_gap_eV": -1.01, "growth_for_these_energies": {"favours_the_defect": "most", "chemical_potentials_from_elements_at_0_K_eV": {"Si": -3.68, "Zn": -0.48}, "in_equilibrium_with": ["the phases into which the crystal would decompose, in its place", "elemental Sn", "solid ZnO from the Materials Project", "solid SnO₂ from the Materials Project", "solid Zn₂SiO₄ from the Materials Project"]}}, "bader_charges": {"method": "Bader's partition of r²SCAN's density in our DFT code, on VASP's structures and spins, in units of e. They are usually much smaller than formal charges.", "by_the_cell's_charge": {"+2": {"guest": 3.3, "atom_that_it_replaces": 1.35, "nearest_neighbours": [{"element": "O", "count": 4, "mean_charge": -1.52, "in_the_perfect_crystal": -1.31}]}}}, "second_code": {"method": "Our DFT code repeated the stable states in r²SCAN as single points on VASP's structures and spins, with its own PAW files and its own energies of the elements. It then searched each for a lower electronic state, with the spin free and the atoms held. The structures, the band edges, any change in a larger supercell and any hydrogen-like estimate are taken from the first calculation, so those aren't checked.", "formation_energy_from_the_elements_in_mid_gap": {"VASP_eV": -4.14, "dft_eV": -4.22, "difference_as_percent": -1.8}, "search_by_charge": {"+2": "It found no state more than 0.05 eV lower."}}}, "HSE06": {"method": {"name": "HSE06 supercell at one k-point, with the atoms relaxed from where r²SCAN left them after a search in PBEsol, and corrected for its size, with r²SCAN's changes of energy in a larger supercell of 280 atoms", "program": "Our DFT code, after the semilocal runs in VASP 6.6.1, with our own scripts for the search, the relaxations and the size correction", "known_error": "As it's run here, against 18 measured levels of s and p elements on a site (13 in Si or Ge), this method was 0.08 eV off on average, or 9% of the gap (36% at worst), and mostly too high, where guessing mid-gap is 32% off. That passed our mark. The tests of the method as it's run here weren't blind: the calculation, and our rules for which values count, were refined after results on those cases had been seen, though nothing was fitted to them."}, "values": {"host_band_gap_eV": 3.31, "stable_charges": [2, 1, 0], "further_charges_may_be_stable": true, "transition_levels": [{"charges": "+2/+1", "rests_on": "a hydrogen-like model with r²SCAN's band mass", "above_valence_band_eV": 3.2, "below_conduction_band_eV": 0.11, "kind": "shallow donor"}, {"charges": "+1/0", "rests_on": "a hydrogen-like model with r²SCAN's band mass", "above_valence_band_eV": 3.28, "below_conduction_band_eV": 0.03, "kind": "shallow donor"}]}}, "DD-RSH-CAM": {"method": {"name": "DD-RSH-CAM supercell at one k-point, with the atoms relaxed from where r²SCAN left them after a search in PBEsol, and corrected for its size, with r²SCAN's changes of energy in a larger supercell of 280 atoms", "program": "Our DFT code, after the semilocal runs in VASP 6.6.1, with our own scripts for the search, the relaxations and the size correction", "known_error": "As it's run here, against 16 measured levels of s and p elements on a site (13 in Si or Ge), this method was 0.10 eV off on average, or 10% of the gap (42% at worst), and mostly too high, where guessing mid-gap is 31% off. That passed our mark. It gave no value for 2 more. The tests of the method as it's run here weren't blind: the calculation, and our rules for which values count, were refined after results on those cases had been seen, though nothing was fitted to them."}, "values": {"host_band_gap_eV": 4.78, "stable_charges": [2, 1, 0], "further_charges_may_be_stable": true, "transition_levels": [{"charges": "+2/+1", "rests_on": "a hydrogen-like model with r²SCAN's band mass", "above_valence_band_eV": 4.67, "below_conduction_band_eV": 0.11, "kind": "shallow donor"}, {"charges": "+1/0", "rests_on": "a hydrogen-like model with r²SCAN's band mass", "above_valence_band_eV": 4.75, "below_conduction_band_eV": 0.03, "kind": "shallow donor"}]}}}, "agreement": "The functionals r²SCAN, HSE06 and DD-RSH-CAM agree that this defect can turn positive (a donor level), and that it is stable at a charge of +2, +1 and 0. A level counts here however deep it is, and needn't dope the crystal. Further charges may be stable in each. Of the levels that can be compared, (+2/+1) differs most: r²SCAN, HSE06 and DD-RSH-CAM make it shallow by the same hydrogen-like model, and differ by 1% of the gap. These results aren't independent: the hybrids start from r²SCAN's structures and spins, or from each other's, and try no other charge, and r²SCAN takes HSE06's band edges.", "formation_energy_from_the_elements_in_mid_gap": {"about": "The guest comes from its element at 0 K, and any atom that it replaces returns to its own, so no compound limits their chemical potentials. The Fermi level is in the middle of HSE06's gap, and each method has its own lowest charge there. The elements have r²SCAN's structures and magnetic orders in each method, but for weak moments and moves worth under 0.05 eV, and any change that r²SCAN found in a larger supercell is added in each. Unless it's noted otherwise, the r²SCAN and rev-vdW-DF2 values are VASP's, shifted by our DFT code's difference from it on single points in r²SCAN. The HSE06 value comes from the same code and supercells as its levels, with no dispersion forces. The rev-vdW-DF2 value comes from single points in VASP on r²SCAN's structures and spins, at each charge within 0.5 eV of the lowest in r²SCAN. HSE06's and rev-vdW-DF2's formation energies haven't been checked against measurements.", "r²SCAN": {"program": "VASP, shifted towards our DFT code", "charge": 2, "energy_eV": -4.22}, "HSE06": {"program": "our DFT code", "charge": 2, "energy_eV": -4.17, "by_charge_with_fermi_level_at_valence_band_top_eV": {"+2": -7.49}}, "rev-vdW-DF2": {"program": "VASP, shifted towards our DFT code", "charge": 2, "energy_eV": -4.25}, "agreement": {"on_the_sign": "they agree", "spread_eV": 0.08, "spread_as_percent_of_the_mean_size": 2}}, "explaining_quantities": {"about": "These are for the first supercell, and the charges that came out stable, except those whose energy is only an estimate. Each functional relaxes from the last one's structure, and stops once it's predicted to gain under 8 meV more (16 in r²SCAN, after its first step), so distances may be a few hundredths of an Å off its own minimum, or still the last one's. One k-point can split bonds that should be equal, by as much as 6% for a soft centre in a narrow gap, and so a splitting of that size doesn't show a real distortion. A guest's move off its site may be false too. Orbitals are Kohn–Sham ones at the supercell's one k-point, which misses the band edges, and count from that functional's own valence-band top with no correction for the cell's charge, so they aren't transition levels. The nearest atoms needn't all be bonded.", "host_band_edges_on_r²SCAN's_structure_with_the_mean_potentials_aligned": {"r²SCAN": {"valence_band_top_eV": 0.0, "conduction_band_bottom_eV": 2.01}, "HSE06": {"valence_band_top_eV": -0.96, "conduction_band_bottom_eV": 2.31}}, "host_static_permittivity_in_r²SCAN_principal_values": [10.9, 10.9, 10.9], "r²SCAN": {"moments_and_shares": "within VASP's atomic spheres", "nearest_atoms_of_the_replaced_atom_Å": {"O": [1.97, 1.97, 2.01, 2.02]}, "by_charge": {"+2": {"nearest_atoms_Å": {"O": [1.66, 1.66, 1.68, 1.68]}, "guest_off_its_site_Å": 0.02, "largest_move_of_a_host_atom_Å": 0.35, "the_cell's_moment_μB": 0, "highest_filled_orbital": {"eV": -0.07, "percent_on_the_guest": 0}, "lowest_empty_orbital": {"eV": 2.56, "percent_on_the_guest": 1}}}}, "HSE06": {"moments_and_shares": "Hirshfeld's and Voronoi's, in our DFT code", "nearest_atoms_of_the_replaced_atom_Å": {"O": [1.98, 1.98, 2.02, 2.02]}, "by_charge": {"+2": {"nearest_atoms_Å": {"O": [1.66, 1.66, 1.68, 1.68]}, "guest_off_its_site_Å": 0.03, "largest_move_of_a_host_atom_Å": 0.36, "the_cell's_moment_μB": 0, "highest_filled_orbital": {"eV": -0.05, "percent_on_the_guest": 0}, "lowest_empty_orbital": {"eV": 3.87, "percent_on_the_guest": 1}}}}, "DD-RSH-CAM": {"moments_and_shares": "Hirshfeld's and Voronoi's, in our DFT code", "nearest_atoms_of_the_replaced_atom_Å": {"O": [1.99, 1.99, 2.03, 2.03]}, "by_charge": {"+2": {"nearest_atoms_Å": {"O": [1.65, 1.65, 1.68, 1.68]}, "guest_off_its_site_Å": 0.03, "largest_move_of_a_host_atom_Å": 0.37, "the_cell's_moment_μB": 0, "highest_filled_orbital": {"eV": -0.04, "percent_on_the_guest": 0}, "lowest_empty_orbital": {"eV": 5.37, "percent_on_the_guest": 1}}}}}, "structure": {"host": {"relaxed_in": "r²SCAN", "relaxed_by": "our DFT code", "cell": {"a": 6.133, "c": 8.615}, "sites": [["Zn", "4a", 0, 0.225, 0], ["Zn", "4c", 0.2538, 0.2538, 0.375], ["Sn", "4b", 0.5, 0.2339, 0], ["O", "8d", 0.0103, 0.2554, 0.7561], ["O", "8d", 0.2574, 0.4776, 0.9901]], "starting_structure": "a calculated one from the Alexandria database"}, "defect_in_r²SCAN": {"supercell_vectors_Å": [[6.133, 6.133, -8.615], [6.133, -6.133, -8.615], [-6.133, 6.133, -8.615]], "the_16_nearest_atoms_from_the_guest_by_charge_Å": {"+2": [["O", 0.05, -1.41, 0.87], ["O", -1.41, 0.04, -0.88], ["O", 1.33, 0.07, -1.03], ["O", 0.08, 1.33, 1.03], ["Sn", -2.97, 1.5, -1.04], ["Sn", 1.5, -2.98, 1.03], ["Sn", -0.14, 1.44, 3.21], ["O", 2.97, 1.62, 0.98], ["Sn", 1.44, -0.14, -3.22], ["O", 1.62, 2.97, -1.0], ["O", 2.99, -1.61, 0.98], ["O", -1.61, 2.99, -0.99], ["Zn", -2.97, -1.61, -1.08], ["Zn", -1.6, -2.97, 1.08], ["O", 1.34, -0.04, 3.31], ["O", -0.04, 1.34, -3.32]]}}}, "notes": {"on all the methods": ["Charges from +2 to 0 were calculated, in a supercell of 112 atoms whose images lie 12.2 Å apart. There, at one mean-value k-point, away from Γ, VASP relaxed 26 defect structures with PBEsol, and then, with r²SCAN, the best at each charge that the defect held. A relaxation stops, often at its first step in the second functional, once it is predicted to gain under 4 meV more in the first or 8 meV in the second (16 after its first step), and that gain is counted. One that runs out of steps may have up to 50 meV left. The size correction (after Kumagai and Oba) uses a static permittivity of 10.9. Of the structures in PBEsol, 4 began from random distortions on the reported site, at a charge of +2. Where PBEsol left other forms near the best there, the lowest few were relaxed in r²SCAN too. That stage found no clearly lower state that is counted. Each of two sites of Zn had its own search through the charges. The numbers here are for the site Zn2, on which the defect costs least in r²SCAN, to within 0.05 eV, at a charge of +2.", "No run was made at a negative charge, since the search stops where PBEsol shows no level of the defect's own for more electrons, so such a state isn't ruled out.", "The levels on the other site are only for information, and are from r²SCAN's energies in the first supercell, counted from HSE06's valence-band top. On Zn1 it costs 0.12 eV more in mid-gap, and has (+2/+1) shallow, about 0.11 eV from the conduction-band bottom by a hydrogen-like model; (+1/0) shallow, about 0.028 eV from the conduction-band bottom by a hydrogen-like model.", "Only the nearest neighbours are listed, so longer bonds may be left out.", "An element's sites are numbered in the order in which the structure lists them.", "Every value leaves out spin–orbit coupling, which in r²SCAN hardly changes the host's gap.", "The host was relaxed with its symmetry kept. On a coarser k-mesh that both codes took, VASP's gap with the supercell's PAW files differs from our DFT code's in HSE06 by −0.052 eV (−1.6%), and in DD-RSH-CAM by −0.070 eV (−1.5%). The conduction-band bottom is set by our DFT code's gap, so depths below it from VASP's cells would change by as much against VASP's own.", "DD-RSH-CAM's share of exact exchange comes from the electronic permittivity in r²SCAN, and wasn't made self-consistent. Fitted to the screening in the random-phase approximation on r²SCAN's bands, its inverse range is 1.46 Å⁻¹.", "The search can still miss a lower structure. In 91 settled defects of a random sample, twelve further random starting structures at each charge that they held lowered the least energy at some Fermi level by over 0.1 eV in 11, in r²SCAN's first supercell. The median of those falls was 0.4 eV (17% of the gap), and the largest 1.9 eV. Counting unstable charges too, 27 of 424 states fell by over 0.1 eV. This record's values include no such further random structures.", "To scale any error here, 0.1 eV is 3.1% of this crystal's gap in HSE06. The tests and other runs of ours that the methods' notes cite mostly used earlier builds of the programs."], "on r²SCAN": ["Aligned by the mean electrostatic potential, HSE06's valence-band top lies 0.96 eV below r²SCAN's, and its conduction-band bottom 0.30 eV above r²SCAN's, whose gap is 2.01 eV with the supercell's settings. Unless it is said below, a deep level stays put while those edges move, so its depth changes by that edge's shift.", "With r²SCAN, VASP also relaxed the states that are stable or nearly so in a larger supercell, of 280 atoms whose images lie 16.2 Å apart, and corrected them likewise. That changed their energies by −0.12 eV at +2. The results include those changes, while the structures are the first cell's. Any other charge takes the change of the nearest one that was repeated. Counting from the valence-band top, the first cell alone gave (+2/+1) shallow, about 0.11 eV from the conduction-band bottom by a hydrogen-like model; (+1/0) shallow, about 0.028 eV from the conduction-band bottom by a hydrogen-like model. A still larger cell might move the formation energy by up to as much again, either way.", "The level (+2/+1) is shallow: no deeper state of its electron was found by a search that began in PBEsol, and a hydrogen-like model with a calculated band mass of 0.25 free-electron masses binds it by roughly 0.11 eV. The level (+1/0) is shallow: no deeper state of its electron was found by a search that began in PBEsol, and a hydrogen-like model with a calculated band mass of 0.25 free-electron masses binds it by roughly 0.028 eV.", "At a charge of +2, it has 4 O at 1.67 Å, where Zn had 4 O at 1.97 to 2.02 Å.", "These energies put the crystal 7 meV per atom above its competing phases of other formulas, which is within the functional's error, so it is taken as level with them, which narrows the chemical potentials' range or fixes them.", "O₂ is taken as no richer than at 1000 K and 1 bar, and all else is at 0 K. With the Fermi level less than 2.14 eV above the valence-band top its energy is below zero, so it would form until it had pushed the Fermi level back.", "HSE06 often makes so wide a gap too narrow, by a few tenths of an eV or, in the widest, by over 2 eV, so levels may lie further from one edge or both than is given, and one just inside the true gap may be missed. The edges' error also passes into the formation energies of charged states, and of those with a shallow or localised carrier.", "The chemical potentials rest on energies at 0 K in r²SCAN, by our DFT code, of the elements, the host and any competing phases, each relaxed within its symmetry and searched for lower magnetic states in small cells. Those phases were picked from lists of known and predicted crystals by earlier calculations and learned potentials' estimates, so one may have been missed. Unmeasured cells that seem to be only the host with a little of the guest weren't counted."], "on HSE06": ["Our DFT code then relaxed the perfect cell and two of the defect's structures in HSE06, on the same lattice. The perfect cell's atoms moved by up to 0.02 Å, which gained 0.13 eV, and the defect's structures were given the same moves beforehand. The valence-band top and the gap of 3.31 eV are HSE06's by our DFT code for the crystal's own cell, whose atoms were relaxed likewise, but on a k-mesh and with its symmetry kept. That widened the gap by 0.04 eV.", "At each structure's end our DFT code searched for a lower electronic state, with the net spin free. The atoms were held in that search, so it can miss a state that is lower only once they have moved. For the states that count it found none more than 0.03 eV lower.", "With r²SCAN, VASP also relaxed the states that are stable or nearly so in a larger supercell, of 280 atoms whose images lie 16.2 Å apart, and corrected them likewise. That changed their energies by −0.12 eV at +2. HSE06 wasn't run in that cell, and its energies at those charges are given the same changes. Any other charge takes the change of the nearest one that was repeated.", "As the Fermi level rises through the gap, the defect's charge goes from +2 to +1, then 0. (+2/+1) is shallow: no deeper state of its electron was found, and a hydrogen-like model with a calculated band mass of 0.25 free-electron masses binds it by roughly 0.11 eV. (+1/0) is shallow: no deeper state of its electron was found, and a hydrogen-like model with a calculated band mass of 0.25 free-electron masses binds it by roughly 0.028 eV. No negative state was found to be stable in the gap.", "Counting from the valence-band top, the study from r²SCAN's energies, in HSE06's gap of 3.27 eV on r²SCAN's structure, has (+2/+1) shallow, about 0.11 eV from the conduction-band bottom by a hydrogen-like model; (+1/0) shallow, about 0.028 eV from the conduction-band bottom by a hydrogen-like model.", "At a charge of +2, it has 4 O at 1.67 Å, where Zn had 4 O at 1.98 to 2.02 Å.", "In HSE06 some of the charge is in a band at a charge of +1, so that state is left out.", "The defect's own relaxation in HSE06 gained 0.03 eV at +2.", "These further numbers aren't settled. A state at a charge of +1 isn't counted, since some of the charge is in a band. If it is counted, then by HSE06's own states, at +2 and +1, (+2/+1) lies 0.12 eV inside the conduction band. The energy of so spread an electron depends on the cell. At its one k-point, the perfect crystal's lowest empty level lies 0.71 eV above the conduction-band bottom, and the electron gains up to 0.10 eV by exchange with itself.", "A shallow level's depth isn't the hybrid's own, since the model takes the mass and permittivity that the study in r²SCAN used. HSE06 often makes so wide a gap too narrow, by a few tenths of an eV or, in the widest, by over 2 eV, so levels may lie further from one edge or both than is given, and one just inside the true gap may be missed."], "on DD-RSH-CAM": ["Our DFT code then relaxed the perfect cell and two of the defect's structures in DD-RSH-CAM, on the same lattice. The perfect cell's atoms moved by up to 0.04 Å, which gained 0.55 eV, and the defect's structures were given the same moves beforehand. The valence-band top and the gap of 4.78 eV are DD-RSH-CAM's by our DFT code for the crystal's own cell, whose atoms were relaxed likewise, but on a k-mesh and with its symmetry kept. That widened the gap by 0.08 eV. DD-RSH-CAM's share of exact exchange falls from 100% at short range to 24% at long range, which is the inverse of the crystal's electronic permittivity, and is half way between at 0.3 Å.", "At each structure's end our DFT code searched for a lower electronic state, with the net spin free. The atoms were held in that search, so it can miss a state that is lower only once they have moved. For the states that count it found none more than 0.03 eV lower.", "With r²SCAN, VASP also relaxed the states that are stable or nearly so in a larger supercell, of 280 atoms whose images lie 16.2 Å apart, and corrected them likewise. That changed their energies by −0.12 eV at +2. DD-RSH-CAM wasn't run in that cell, and its energies at those charges are given the same changes. Any other charge takes the change of the nearest one that was repeated.", "As the Fermi level rises through the gap, the defect's charge goes from +2 to +1, then 0. (+2/+1) is shallow: no deeper state of its electron was found, and a hydrogen-like model with a calculated band mass of 0.25 free-electron masses binds it by roughly 0.11 eV. (+1/0) is shallow: no deeper state of its electron was found, and a hydrogen-like model with a calculated band mass of 0.25 free-electron masses binds it by roughly 0.028 eV. No negative state was found to be stable in the gap.", "Counting from the valence-band top, the study from r²SCAN's energies, in HSE06's gap of 3.3 eV, has (+2/+1) shallow, about 0.11 eV from the conduction-band bottom by a hydrogen-like model; (+1/0) shallow, about 0.028 eV from the conduction-band bottom by a hydrogen-like model.", "At a charge of +2, it has 4 O at 1.67 Å, where Zn had 4 O at 1.99 to 2.04 Å.", "In DD-RSH-CAM some of the charge is in a band at a charge of +1, so that state is left out.", "The defect's own relaxation in DD-RSH-CAM gained 0.08 eV at +2.", "These further numbers aren't settled. A state at a charge of +1 isn't counted, since some of the charge is in a band. If it is counted, then by DD-RSH-CAM's own states, at +2 and +1, (+2/+1) lies 0.17 eV below the conduction-band bottom. The energy of so spread an electron depends on the cell. At its one k-point, the perfect crystal's lowest empty level lies 0.74 eV above the conduction-band bottom, and the electron gains up to 0.40 eV by exchange with itself.", "A shallow level's depth isn't the hybrid's own, since the model takes the mass and permittivity that the study in r²SCAN used. In our tests on oxides of Zn, Cd or main-group metals, DD-RSH-CAM's gap was usually wider than the measured one, in nine of them by 0.7 eV on average. So this gap may be too wide, and levels may lie nearer one edge or both than is given."]}, "run_times": ["HSE06 single point, with a search for lower states, in our DFT code (112 atoms): 18 s on one H100.", "HSE06 relaxation, with a search for lower states, in our DFT code (112 atoms): 21 s on one H200.", "HSE06 band edges of the host in our DFT code (28 atoms): 30 s on 16 vCPUs (AMD EPYC).", "HSE06 relaxation of the host's own cell in our DFT code (28 atoms): 87 s on 8 vCPUs (AMD EPYC).", "HSE06 band edges of the host in our DFT code (28 atoms): 61 s on 8 vCPUs (AMD EPYC).", "HSE06 relaxation, with a search for lower states, in our DFT code, 2 runs (112 atoms): 499 to 962 s each on 16 vCPUs (AMD EPYC).", "DD-RSH-CAM single point, with a search for lower states, in our DFT code (112 atoms): 419 s on 16 vCPUs (AMD EPYC).", "DD-RSH-CAM relaxation, with a search for lower states, in our DFT code, 3 runs (112 atoms): 544 to 1,491 s each on 16 vCPUs (AMD EPYC).", "DD-RSH-CAM band edges of the host in our DFT code (28 atoms): 41 s on 16 vCPUs (AMD EPYC).", "DD-RSH-CAM relaxation of the host's own cell in our DFT code (28 atoms): 169 s on 8 vCPUs (Intel Xeon).", "DD-RSH-CAM band edges of the host in our DFT code (28 atoms): 123 s on 8 vCPUs (AMD EPYC).", "HSE06 single point of a reference in our DFT code, 2 runs (2 atoms): 11 to 28 s each on 8 vCPUs (AMD EPYC).", "r²SCAN single point, with a search for lower states, in our DFT code, 2 runs (112 atoms): 63 to 64 s each on 16 vCPUs (Intel Xeon).", "r²SCAN single point of a reference in our DFT code, 2 runs (2 atoms): 3 to 6 s each on 8 vCPUs (AMD EPYC)."]}